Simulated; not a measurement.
{"formula": "MgPd4Ag4", "space_group": "I4/mmm", "property": "Bader charges", "method": {"name": "r²SCAN, with Bader's analysis of the density", "program": "our DFT code", "known_error": "In our tests on over 100 crystals, our DFT code's and VASP's mean charges of an element differed by 0.01 e in the median, and by about 0.3 e at most, in perchlorates, where our DFT code's match a calculation with all the electrons."}, "notes": ["A Bader charge is not an oxidation state: in a salt it's usually smaller, and in an alloy it also counts how the atoms share the space.", "Our own script averages the atoms' charges, and gives any maximum of the density on a bond between two like atoms of a non-metal or metalloid to those atoms.", "Electrons between the atoms, as in an electride, count as an atom's unless the density has a maximum there."], "structure": {"cell": {"a": 8.403, "c": 4.086}, "sites": [["Mg", "2a", 0, 0, 0], ["Pd", "8i", 0.3332, 0, 0], ["Ag", "8h", 0.3323, 0.3323, 0]], "relaxed_in": "r²SCAN", "starting_structure": "a calculated one from the Alexandria database"}, "values": {"mean_charges_e": {"Mg": 1.6, "Pd": -0.29, "Ag": -0.11}, "mean_basin_volumes_Å3": {"Mg": 5.7, "Pd": 17.4, "Ag": 17.2}}, "ground_state": {"method": "r²SCAN", "program": "our DFT code", "energy_above_hull_meV_per_atom": 55, "magnetic_order": "none"}, "run_times": {"this_property": ["Our DFT code, r²SCAN single point with Bader charges (9 atoms, 648 k-points): 29 s on 4 vCPUs (AMD EPYC)."]}}